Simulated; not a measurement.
{"formula": "LaMg", "space_group": "Pm-3m", "property": "vacancy", "of": {"defect": "La vacancy", "charge": 0}, "method": {"name": "r²SCAN supercell, relaxed in a fixed cell", "program": "dft", "known_error": "In 25 pure metals the vacancy's energy was 0.3 eV from the measured one on average and up to 1.1 eV off; no alloy or metallic compound was checked, and of magnetic compounds only two oxides, whose O vacancies were 0.3 and 0.9 eV too high."}, "notes": ["It is in a supercell of 54 atoms that repeats every 11.9 Å.", "Its cell was run without spin, so no moment was looked for.", "In the compound the chemical potential of La is at most its element's, and wherever it is lower, the vacancy costs less by as much."], "caution": "Some of these results are doubtful; see the notes after them.", "values": {"formation_energy_with_its_atom_put_in_its_element_eV": 2.04, "the_same_with_no_atom_moved_eV": 2.17, "element_as": "double hcp La (space group P6_3/mmc)", "change_of_net_moment_muB": null}, "structure": {"cell": {"a": 3.98}, "sites": [["La", "1a", 0, 0, 0], ["Mg", "1b", 0.5, 0.5, 0.5]], "relaxed_in": "r²SCAN", "starting_structure": "a measured one from the Crystallography Open Database"}, "ground_state": {"method": "r²SCAN", "program": "dft", "energy_above_hull_meV_per_atom": 0, "magnetic_order": "none"}, "notes_on_the_results": {"notes": ["The energy with no atom moved is rough, since it adds the gain by relaxing as found on the relaxation's coarser k-points.", "Relaxing moves the nearest atoms: 8 Mg by 0.21 Å inwards; 6 La by 0.04 Å outwards.", "The final run's finer k-points raised the vacancy's energy by 0.12 eV, which is included. A learned potential (PET-OMat) gave DFT its first guess, and found no other low minimum by pushing the atoms around this vacancy."]}, "run_times": {"this_property": ["The learned potential PET-OMat, relaxations of a supercell with a vacancy (53 atoms, 1 defect position): 25 s on 16 vCPUs (AMD EPYC).", "r²SCAN relaxation in a fixed cell, 2 runs (3×3×3 k-mesh): 21 s (54 atoms, 3 steps) and 24 s (53 atoms, 4 steps) on 16 vCPUs (AMD EPYC).", "r²SCAN single point, 2 runs (2 atoms): 5 s (9×9×9 k-mesh) and 7 s (15×15×15 k-mesh) on 4 vCPUs (AMD EPYC).", "r²SCAN single point, 2 runs (53 atoms): 15 s (3×3×3 k-mesh) and 30 s (5×5×5 k-mesh) on 16 vCPUs (AMD EPYC).", "Together these used 31 vCPU-minutes.", "Its runs, timed or not, include those on the perfect crystal, but not any shared ones behind its element's energy."]}}